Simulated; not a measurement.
{"step": "Ti(NH)Br4* → Ti(NH)Br3* + Br*", "face": "TiN(100)", "about": "Part of a network of reactions for the thermal atomic layer deposition of TiN on itself. The slab was cut from the crystal at rev-vdW-DF2's lattice (a = 4.230 Å), and is 6.4 Å thick, with its lowest 50% of atoms held and N and Ti outermost. In rev-vdW-DF2 it had the lowest surface energy of 6 endings with the film's own formula, of 6 low-index faces that aren't polar, each in its smallest cell. In rev-vdW-DF2's tests of this slab with Cl, CO and an adatom, a finer k-mesh than the energies' moved an energy of adsorption by up to 0.03 eV (1.4%), a wider cell (where the site was the same) by 0.010 eV (0.5%), and more held layers by 0.12 eV (6.2%), where the percentages are of those energies' mean size. Its low work function can bring the program's warning of density in the vacuum, but 7.5 Å more vacuum moved the energies of NH₃, NH₂ and Br by under 0.001 eV (0.1% of their binding). Vibrations are taken on a rigid slab, so by the reduced mass the stretch of a bond to one of its N, other than H's, can be a quarter or more too low.", "method": "Plane-wave PAW DFT in our DFT code. rev-vdW-DF2 made the structures and vibrations, from starts that learned potentials proposed, and r²SCAN+rVV10, optB88-vdW and RPBE are single points on those structures. optB88-vdW is close kin to rev-vdW-DF2, so their agreement shows little, and RPBE has no dispersion, so it binds large fragments too weakly. A star marks what is adsorbed. Each fragment is alone in its cell on a clean face, where a film that grows is crowded and rough. Energies are electronic, with no zero-point energy unless they say so. The slab is Ti48N48, with its lowest 48 atoms held, in a cell of 1.07 nm² by 25 Å, with a dipole correction. Its k-mesh is 2×2 shifted for structures and 3×3 for energies, which are extrapolated from a Gaussian smearing of 0.2 eV. Each energy had a search for lower electronic states. rev-vdW-DF2's also tested for a magnet, and the other methods have spin only where it found one. Wavenumbers are with the slab held still, so by the reduced mass the stretch of a bond to one of its atoms is too low, by up to about half where that atom is much the lighter. Reactants and products are each at their lowest found, and apart, from runs that aren't among those timed here. Atoms count as bonded within 1.22 times the sum of their covalent radii plus 0.1 Å, and hollows of different stacking aren't told apart.", "search": "The learned potential PET-MAD began 18 scans and 40 guesses with the bonds half made, and refined the lowest, which it also tried at 24 other places. Another learned potential climbed from 32 copies of the lowest tops. DFT tried 2 of the lowest paths, and a lower one may exist. Moves between sites and conformers are taken to be faster than the step. One calculator jumped between all these structures, which is the likely cause of any warning on its trajectory's energy.", "known_errors": ["Against 15 barriers of small molecules on Ru, Rh, Ir and NiAl, derived from measurements (three are those of functionals that match molecular beams, one of them RPBE), the mean absolute error was 0.41 eV (46% of the mean size) in rev-vdW-DF2, 0.50 (55%) in r²SCAN+rVV10, 0.35 (39%) in optB88-vdW and 0.16 (18%) in RPBE. On average rev-vdW-DF2 put the 7 from the gas 0.56 eV (77%) too low, the 5 splittings on the surface 0.29 eV (31%) too low and the 3 recombinations 0.28 eV (22%) too high. In rev-vdW-DF2, 29 differences between them of over 0.2 eV (0.87 on average) were 58% off, and 86% had the right sign. So rev-vdW-DF2 missed our pass mark (0.2 eV and 25%, with differences under 50% off and 85% right in sign). RPBE met it. Trends between faces are barely tested. No measured case had a halogen, a precursor or a large ligand, or was on Mo or a silicide.", "In all 26 whole reactions that were checked against tabulated enthalpies (of metal halides, carbonyls and RuO₄), all four methods put the way from the gaseous precursor to the film too far uphill, by a mean 1.6 to 1.9 eV a molecule (47% to 57% of the mean size). Their spread doesn't show this error, and how it's shared among the steps is unknown.", "A random 162 steps were searched again on PET-MAD alone, about three times as hard and from another seed. In rev-vdW-DF2 its top was over 0.1 eV lower (about 14% of a typical barrier) in 24, and that much higher in 11. Only 10 of the lower ones were converged saddles that lead to the products, and those were at most 0.5 eV lower.", "As a test of the program alone, VASP made r²SCAN+rVV10 single points on the same structures for 1099 steps of smaller fragments without spin. Its barriers differed from our DFT code's by a mean 0.004 eV (0.6% of their mean size), and by at most 0.03."], "outcome": "The top is a saddle that was converged on DFT's forces, with a negative curvature along its mode. DFT relaxations from its two sides gave the structures before and after it. Those could stop at 0.05 eV/Å, so either may be a shelf and no true minimum.", "top_above_the_reactants_eV": {"rev-vdW-DF2": 0.35, "r²SCAN+rVV10": 0.39, "optB88-vdW": 0.35, "RPBE": 0.31, "range": "0.08 eV, 23% of their mean size (0.04 eV without RPBE)"}, "reaction_energy_eV": {"rev-vdW-DF2": -0.89, "r²SCAN+rVV10": -0.99, "optB88-vdW": -0.9, "RPBE": -0.87, "range": "0.12 eV, 13% of their mean size (0.10 eV without RPBE)", "signs": "agree"}, "rates": {"about": "By transition-state theory, at kT/h over the highest in free energy of the top and the two sides, with no tunnelling, diffusion or count of equivalent paths. Where two fragments meet, a constant is per site, and is to be multiplied by both coverages. The adsorbate's atoms vibrate harmonically on a rigid slab, with imaginary modes and those under 50 cm⁻¹ raised to that, which understates the entropy of what is loosely bound.", "°C": [200, 300, 400], "forward": {"rev-vdW-DF2_zero_point_change_to_the_top_eV": 0.0, "rev-vdW-DF2_prefactor_over_the_top_at_300_°C_per_s": "2.4e+12", "log10_rate_constant_per_s": {"rev-vdW-DF2": [8.6, 9.3, 9.8], "r²SCAN+rVV10": [8.2, 8.9, 9.4], "optB88-vdW": [8.7, 9.4, 9.8], "RPBE": [9.1, 9.7, 10.1], "range": [0.9, 0.8, 0.7], "range_without_RPBE": [0.5, 0.5, 0.4]}}, "backward": {"rev-vdW-DF2_zero_point_change_to_the_top_eV": 0.0, "rev-vdW-DF2_prefactor_over_the_top_at_300_°C_per_s": "2.0e+12", "log10_rate_constant_per_s": {"rev-vdW-DF2": [-0.9, 1.4, 3.0], "r²SCAN+rVV10": [-2.4, 0.2, 2.0], "optB88-vdW": [-1.0, 1.3, 2.9], "RPBE": [-0.2, 2.0, 3.5], "range": [2.2, 1.8, 1.5], "range_without_RPBE": [1.5, 1.2, 1.0]}}}, "in_rev-vdW-DF2": {"apart": {"Ti(NH)Br4*": "Ti to 1 N and 4 Ti; Br to 1 Ti (×3); N to 1 Ti", "Ti(NH)Br3*": "Ti to 1 N and 4 Ti; Br to 1 Ti (×3); N to 1 Ti", "Br*": "Br to 1 Ti"}, "along_the_path": {"before": {"eV_against_the_top_on_the_structures_mesh": -0.37, "parting_Ti1–Br3_Å": 2.79, "bonded": "Ti to 1 N and 4 Ti; Br to 1 Ti (×3); N to 1 Ti"}, "top": {"eV_against_the_top_on_the_structures_mesh": 0.0, "parting_Ti1–Br3_Å": 3.97, "bonded": "Ti to 1 N and 3 Ti; Br to 1 Ti (×2); Br to 2 Ti; N to 1 Ti"}, "after": {"eV_against_the_top_on_the_structures_mesh": -0.13, "parting_Ti1–Br3_Å": 5.17, "bonded": "Ti to 1 N and 3 Ti; Br to 1 Ti (×3); N to 1 Ti"}}, "at_the_top": {"bonds_to_the_slab_Å": {"Ti1–N(s)": [2.18], "Ti1–Ti(s)": [2.92, 3.22, 3.27], "Br2–Ti(s)": [2.6], "Br3–Ti(s)": [2.7, 3.0], "Br5–Ti(s)": [2.59], "N6–Ti(s)": [2.0]}, "own_bonds_Å": {"Ti1–Br2": 2.58, "Ti1–Br4": 2.43, "Ti1–Br5": 2.57, "Ti1–N6": 1.81, "N6–H7": 1.02}, "bader_charge_e": -1.36, "bader_charges_e": {"Ti1": 1.78, "Br2": -0.58, "Br3": -0.62, "Br4": -0.53, "Br5": -0.57, "N6": -1.23, "H7": 0.39}, "work_function_eV": {"clean": 3.17, "with_it": 5.34}, "d_band_centre_of_the_bonded_atoms_when_clean_eV": 0.79, "largest_move_of_a_slab_atom_Å": 0.24, "wavenumbers_cm-1": "10i 25 50 56 59 81 99 115 136 139 156 161 172 216 270 304 467 475 648 716 3408", "structure_Å": "Ti1 0.00 0.00 2.37; Br2 2.38 0.98 2.56; Br3 -1.88 3.49 2.42; Br4 -0.06 0.23 4.79; Br5 -2.56 -0.22 2.53; N6 0.40 -1.74 2.09; H7 0.58 -2.48 2.78; Ti(s) 2.09 0.77 -0.01; Ti(s) -2.15 -0.10 -0.02; Ti(s) 0.41 -1.78 0.09; N(s) -0.03 0.34 0.22; Ti(s) -0.48 2.47 -0.03; Ti(s) -2.91 4.06 -0.02"}}, "run_times": ["a search for a fragment's poses with the learned potential PET-MAD (103 atoms): 538 s on 16 vCPUs (AMD EPYC).", "a search for a step's saddles with the learned potential PET-MAD (103 atoms): 431 s on 16 vCPUs (Intel Xeon).", "rev-vdW-DF2 search for a saddle and its ends in our DFT code, with the learned potential PET-MAD choosing the steps (103 atoms): 506 s on 16 vCPUs (AMD EPYC).", "rev-vdW-DF2 relaxation of a slab in our DFT code (96 atoms): 72 s on 16 vCPUs (Intel Xeon).", "rev-vdW-DF2 single point on a slab in our DFT code, with a search for lower electronic states, 3 runs (96 to 103 atoms): 53 to 376 s each on 16 vCPUs (AMD EPYC, Intel Xeon).", "r²SCAN+rVV10 single point on a slab in our DFT code, with a search for lower electronic states, 2 runs (96 to 103 atoms): 141 to 506 s each on 16 vCPUs (AMD EPYC, Intel Xeon).", "optB88-vdW single point on a slab in our DFT code, with a search for lower electronic states, 2 runs (96 to 103 atoms): 53 to 95 s each on 16 vCPUs (AMD EPYC, Intel Xeon).", "RPBE single point on a slab in our DFT code, with a search for lower electronic states, 2 runs (96 to 103 atoms): 107 to 125 s each on 16 vCPUs (Intel Xeon).", "searches for saddles and their ends with a learned potential, and not DFT (103 atoms): 27 s on one shared H100.", "rev-vdW-DF2 force constants of an adsorbate by finite differences in our DFT code, 2 runs (103 atoms): 470 to 737 s each on 16 vCPUs (AMD EPYC, Intel Xeon)."]}